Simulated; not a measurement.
{"material": "amorphous In₃₀Si₂₈Ga₂₂Zn₂₀ oxide", "family": "amorphous oxide semiconductors", "design": {"base": "Zn", "second": "Ga", "second_percent": 22, "third": "Si", "third_percent": 28, "fourth": "In", "fourth_percent": 30}, "nominal_atomic_percent": {"Ga": 8.66, "In": 11.81, "O": 60.63, "Si": 11.02, "Zn": 7.87}, "method": "The learned potential PET-MAD-S 1.6 cooled 6 melts of about 100 atoms (starting temperature 3600 to 4200 K) at 80 to 93 K/ps, with its pressure corrected to DFT's, to 45% of their starting temperature, and then to 300 K in a few ps. r²SCAN+rVV10 then relaxed each glass's atoms and volume at 0 K. Springs kept the hot anions from pairing. So fast a quench leaves more disorder than a real glass has, and the composition may really crystallise or unmix. VASP then calculated the cells in r²SCAN+rVV10 at one k-point, without spin. A cell counts as relaxed if no force is over 0.15 eV/Å. A learned potential proposes how the ions follow a strain or a field, and directions in which it slides are pinned. That can leave one cell's modulus a fifth too high. The moduli are Voigt's averages, an upper bound. Neighbours are counted within 1.32 times the cation's usual distance to its three nearest anions, and their means are over the cations. The mean bond length averages each kind of bond's median. The formation energy is from the elements' crystals and molecules, whose runs had their own cutoff and k-meshes, with no correction. The electrons' responses are plain r²SCAN's. The spectrum is of independent electrons on a finer mesh, with the empty bands raised by HSE06's shift. Tauc's line is fitted where α is 30,000 to 200,000 per cm, and no gap is given where it ends well below the cells' lowest transitions. The index is at 633 nm, from ε∞ in a finite field, with that spectrum's dispersion.", "check_against_measurements": {"summary": "Against measurements on dense films and bulk glasses of oxides and oxynitrides, this method's mean error, and its root-mean-square error in a change, were: density 1% low and 5% (45 cases); Young's modulus 18% low and 21% (29 cases); index 1% high and 3% (34 cases); dielectric constant κ 3% low and 37% (76 cases); Tauc gap 13% low and 23% (31 cases, and 1 with no value). Over amorphous materials of all sorts, they were 1% high and 2% for 50 bond lengths, and 1% high and 13% for 53 coordination numbers. No formation energy or thermal conductivity was compared.", "properties": {"density": {"bar": "met", "least_change_taken_as_resolved": "12%"}, "Young's modulus": {"bar": "missed, with an error in a change of 21% (23% among films), against a bar of 11% and 64% for predicting no change", "least_change_taken_as_resolved": "26%"}, "refractive index": {"bar": "missed, with an error in a change of 4.1% among films, against a bar of 3.5% and 19% for predicting no change", "least_change_taken_as_resolved": "7%"}, "dielectric constant κ": {"bar": "missed, with an error in a change of 37% (45% among films), against a bar of 15% and 90% for predicting no change", "least_change_taken_as_resolved": "57%"}, "mean bond length": {"bar": "missed, with an error in a change of 2.7% among films, against a bar of 2% and 22% for predicting no change", "least_change_taken_as_resolved": "4%"}, "mean coordination number": {"bar": "missed, with an error in a change of 13% (15% among films), against a bar of 10% and 69% for predicting no change", "least_change_taken_as_resolved": "17%"}}}, "density_g_per_cm3": {"mean": 4.91, "standard_error": 0.045, "cells": 6}, "youngs_modulus_gpa": {"mean": 96.397, "standard_error": 2.706, "cells": 6}, "refractive_index": {"mean": 1.835, "standard_error": 0.009, "cells": 4}, "static_dielectric_constant": {"mean": 10.049, "standard_error": 0.453, "cells": 4}, "mean_coordination": {"mean": 4.677, "standard_error": 0.017, "cells": 6}, "mean_bond_length_angstrom": {"mean": 1.941, "standard_error": 0.004, "cells": 6}, "formation_energy_ev_per_atom": {"mean": -2.176, "standard_error": 0.006, "cells": 6}, "reuss_lower_bound_on_youngs_modulus_gpa": 89.731, "neighbours": {"Ga": {"O": {"number": 4.538, "median_distance_angstrom": 1.896}}, "In": {"O": {"number": 5.6, "median_distance_angstrom": 2.154}}, "O": {"Ga": {"number": 0.652, "median_distance_angstrom": 1.896}, "In": {"number": 1.083, "median_distance_angstrom": 2.154}, "Si": {"number": 0.732, "median_distance_angstrom": 1.634}, "Zn": {"number": 0.569, "median_distance_angstrom": 1.984}}, "Si": {"O": {"number": 4.015, "median_distance_angstrom": 1.634}}, "Zn": {"O": {"number": 4.383, "median_distance_angstrom": 1.984}}}, "notes_on_the_results": {"remarks": ["HSE06's highest filled and lowest empty levels at Γ, which may be a defect's, lie 2.91, 3.48, 3.37, 3.52 eV apart in the cells. It puts the six levels on each side of the gap 1.22 eV further apart, on average, than r²SCAN does.", "No Tauc gap is given, since the fitted line ends below the cells' lowest transitions.", "The cells' own indices are 1.848, 1.823, 1.854, 1.815, and those cells' mean density is 4.938 g/cm³."]}, "run_times": ["melt and quench on the learned potential PET-MAD-S 1.6 (with VASP's single points, to correct its pressure), 6 runs (97 to 104 atoms): 2,136 to 4,753 s each on 16 vCPUs (AMD EPYC, Intel Xeon).", "r²SCAN+rVV10 relaxation in VASP, 6 runs (97 to 104 atoms): 894 to 3,246 s each on 16 vCPUs (AMD EPYC, Intel Xeon).", "r²SCAN response to a field in VASP, 4 runs (97 to 99 atoms): 988 to 3,416 s each on 16 vCPUs (AMD EPYC, Intel Xeon).", "r²SCAN+rVV10 force constants in VASP, 4 runs (97 to 99 atoms): 1,271 to 2,488 s each on 16 vCPUs (AMD EPYC, Intel Xeon).", "r²SCAN+rVV10 elastic constants in VASP, 6 runs (97 to 104 atoms): 2,048 to 3,953 s each on 16 vCPUs (AMD EPYC, Intel Xeon).", "HSE06 levels in VASP, 4 runs (97 to 99 atoms): 315 to 805 s each on 16 vCPUs (AMD EPYC, Intel Xeon).", "r²SCAN optical spectrum in VASP, 4 runs (97 to 99 atoms): 1,368 to 2,299 s each on 16 vCPUs (AMD EPYC, Intel Xeon)."]}